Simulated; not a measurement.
{"formula": "FrCuPuS3", "space_group": "Cmcm", "property": "refractive index and optical absorption", "method": {"name": "r²SCAN+rVV10 by independent particles, moved to HSE06's gap, without excitons, local fields, phonons or spin–orbit coupling", "program": "dft", "known_error": "We have no test on magnets, and in our tests on 54 other crystals with direct gaps over 1.2 eV, it missed the refractive index measured below the gap by 3% on average."}, "notes": ["Spin–orbit coupling, which is left out, splits a partly filled f shell, and may change the gap and this spectrum markedly.", "The onsets share the error of HSE06's gap. We have no test on such magnets, and in our tests on four magnetic dioxides of actinides HSE06 missed the measured gap by 0.3 eV on average.", "Coordinates of k are in the reciprocal axes of the conventional cell.", "The remaining notes are on the crystal's structure and ground state.", "Nearly all the compounds of Fr from which the hull is built are copies of like elements' compounds, so a missing competing phase is likelier than usual.", "A partly filled 5f shell has several states in r²SCAN, and a calculation can end in one that is up to 0.1 eV per atom above the lowest, with another gap and another ranking of the magnetic orders.", "r²SCAN puts the filled 5f levels of plutonium too high and the empty ones too low, so the real gap may be much wider than r²SCAN's.", "r²SCAN+rVV10 can choose the wrong magnetic order, or give one to a crystal that really has none."], "caution": "Some of these results are doubtful; see the notes after them.", "values": {"refractive_index_at_long_wavelengths": 2.59, "electronic_permittivity": 6.79, "refractive_index_at_589_nm": 3.35, "refractive_index_at_589_nm_by_polarisation": {"along a": 3.3, "along b": 2.39, "along c": 4.35}, "birefringence_at_long_wavelengths": 0.635, "birefringence_at_589_nm": 1.957, "abbe_number": null, "onset_of_direct_absorption_at_1_per_μm_eV": 1.72, "onset_above_band_gap_eV": 0.49, "onset_of_direct_absorption_at_10_per_μm_eV": 1.86, "direct_absorption_at_589_nm_per_μm": 17, "efficiency_of_an_ideal_solar_cell_0.5_μm_thick_by_direct_absorption_percent": 19.0}, "structure": {"cell": {"a": 4.007, "b": 15.414, "c": 10.302}, "sites": [["Fr", "4c", 0, 0.26, 0.25], ["Cu", "4c", 0, 0.5351, 0.25], ["Pu", "4a", 0, 0, 0], ["S", "4c", 0, 0.9504, 0.25], ["S", "8f", 0, 0.3893, 0.5588]], "relaxed_in": "r²SCAN+rVV10", "starting_structure": "a guess, made by putting other elements into another crystal's structure, with its cell estimated from like compounds, by learned potentials and a fit to DFT's volumes"}, "ground_state": {"method": "r²SCAN+rVV10", "program": "dft", "energy_above_hull_meV_per_atom": 0, "magnetic_order": "ferromagnetic", "kind_of_order_is_decided_in_this_method": false}, "notes_on_the_results": {"notes": ["Every transition is moved up by 1.07 eV, which makes the least direct gap 1.55 eV, as in HSE06. The band gap in HSE06 is 1.23 eV, and without phonons nothing is absorbed between the two.", "The transition across r²SCAN+rVV10's least direct gap, at a point near k = (0.22, 0, 0), is forbidden or nearly so: its Kane energy 2|p|²/m is under 0.01 eV. No transition at that point up to 3.0 eV higher has a mean Kane energy of 1 eV.", "Some polarisation reaches 1 per μm at 1.70 eV, and at 1.98 eV all of them do, a spread of 0.28 eV. By axis, it is first reached at 1.70 eV along a, 1.98 eV along b and 1.73 eV along c.", "Up to 9 eV, the mean ε₂, smoothed by 0.1 eV, has peaks of 8.0 at 2.2 eV and 4.8 at 5.6 eV.", "Light of 589 nm lies above the direct gap, so the index there is the real part of a complex one, which we haven't tested and which can change fast with the wavelength. The mean index doesn't rise from 656 nm to 486, where it is 3.35 and 2.05, so it has no Abbe number.", "The mean indices, the absorption, its onsets and the efficiency are from n and k averaged over the three principal polarisations, whose permittivities are the eigenvalues of the complex tensor. The electronic permittivity is the mean of those eigenvalues in the static limit, and so needn't be the mean index squared. At 589 nm the three polarisations have indices of 2.39, 3.30 and 4.35, and coefficients 4πk/λ of 1.7, 16 and 34 per μm. Where the polarisations differ much, a real film or powder can be far from their mean, depending on its grains' size and orientation.", "Sunlight (AM1.5G) offers 38.6 mA/cm² above the band gap of 1.23 eV, of which a film 500 nm thick on a mirror, with no reflection at its front, absorbs 22.5 by direct transitions. With only the radiative loss of a perfect absorber with that gap, a film's efficiency would be 19.0%. With so indirect a gap a real film also absorbs with a phonon's help, as silicon does, and could be far more efficient. That is as uncertain as the absorption near the edge.", "The shift exceeds the gap that it corrects, so the strength of the absorption near the edge is uncertain. Where that absorption is strong, the index is uncertain too, even at long wavelengths. In a magnet one shift for all transitions is crude, and those within an ion's own shell, which colour many such crystals, are missing. With Pu, spin–orbit coupling could lower the edge by anything from almost nothing to about 1.2 eV, and no value from this spectrum is corrected for that. If p, d or f levels of Pu form a band edge, spin–orbit coupling mixes them, which can brighten a weak or forbidden transition, though not one that parity forbids, and can shrink the spread between polarisations. r²SCAN+rVV10 misplaces the f levels of Pu, so the transitions from or to them are unreliable.", "The remaining notes are on the crystal's structure and ground state.", "The ground state's moments on plutonium are the spins alone, without the orbital moments that spin–orbit coupling brings. The real moments on plutonium, and their order, may be quite different, or they may vanish.", "The magnetic order is undecided, since the lowest states are too close to rank with confidence."]}, "run_times": {"this_property": ["HSE06 single point with band energies, 2 runs (12 atoms, 24 k-points, bands at 5 k-points, spin-polarised): 6.6 to 14 min each on 32 vCPUs (Intel Xeon).", "PBEsol+U single point, 3 runs (12 atoms, 10 k-points, spin-polarised): 27 s to 1.9 min each on 4 vCPUs (Intel Xeon), summing to 3.3 min.", "PBEsol+U search for the lowest filling of the orbitals (12 atoms, 10 k-points, spin-polarised, light settings): 3.6 min on 4 vCPUs (Intel Xeon).", "r²SCAN+rVV10 single point with independent-particle optics, 2 runs (12 atoms, 120 k-points, spin-polarised): 2.0 min (1 k-point for the optics, 40 empty bands) and 24 min (82 empty bands, k·p interpolation between the k-points) on 16 vCPUs (Intel Xeon).", "Together these used 19 vCPU-hours."]}}